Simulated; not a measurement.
{"formula": "Sb3O(PO4)3", "space_group": "P2_1/m", "property": "Mössbauer parameters", "of": {"nucleus": "121Sb"}, "method": {"name": "r²SCAN", "program": "dft", "known_error": "In our tests its isomer shifts missed 16 measured ones by 0.5 mm/s on average, and its quadrupole couplings missed 83 measured ones of various elements, three of them Sb's, by 10% in the median."}, "notes": ["The parameters are for atoms at rest. Velocities are for the γ ray of 37.13 keV. The coupling is eQVzz, for the ground level's tabulated quadrupole moment Q of −543 mb (Stone, IAEA, INDC(NDS)-0833, 2021). A site's number counts its element's sites in the structure's order.", "The isomer shift is against InSb, from the density at the nucleus by a straight line that is fitted to the measured shifts of 16 sites. In our tests that line put InSb itself at +0.47 mm/s, and not at zero. How well it ranks similar crystals hasn't been tested.", "Spin–orbit coupling is left out, which can move the gradients at and beside Sb. In our tests it moved some heavy elements' by next to nothing, and Bi's in Bi₂Se₃ by over half.", "The remaining notes are on the crystal's structure and ground state.", "The gap in r²SCAN is typically 20 to 30% too narrow, by our tests."], "values": {"sites": {"Sb1": {"isomer_shift_mm_per_s": -12.25, "quadrupole_coupling_mm_per_s": -5.0, "Vzz_1e21_V_per_m2": 11.4, "asymmetry": 0.54, "Vzz_axis": "at 76° to its shortest bond (to O)"}, "Sb2": {"isomer_shift_mm_per_s": -5.87, "quadrupole_coupling_mm_per_s": 13.46, "Vzz_1e21_V_per_m2": -30.7, "asymmetry": 0.41, "Vzz_axis": "at 34° to its shortest bond (to O)"}, "Sb3": {"isomer_shift_mm_per_s": 8.32, "quadrupole_coupling_mm_per_s": -8.0, "Vzz_1e21_V_per_m2": 18.2, "asymmetry": 0.37, "Vzz_axis": "along b (towards a neighbouring O)"}}, "mean_isomer_shift_mm_per_s": -3.27}, "structure": {"cell": {"a": 7.891, "b": 6.607, "c": 11.384, "beta": 91.37}, "sites": [["Sb", "2a", 0, 0, 0], ["Sb", "2e", 0.2493, 0.25, 0.5248], ["Sb", "2e", 0.6582, 0.25, 0.8085], ["P", "2e", 0.2354, 0.25, 0.2244], ["P", "2e", 0.3398, 0.25, 0.8868], ["P", "2e", 0.8391, 0.25, 0.5418], ["O", "2e", 0.0195, 0.25, 0.5979], ["O", "2e", 0.0784, 0.25, 0.1388], ["O", "2e", 0.1695, 0.25, 0.3502], ["O", "2e", 0.4118, 0.25, 0.7569], ["O", "2e", 0.5195, 0.25, 0.9521], ["O", "2e", 0.7116, 0.25, 0.6443], ["O", "2e", 0.874, 0.25, 0.8898], ["O", "4f", 0.1955, 0.5634, 0.5317], ["O", "4f", 0.2409, 0.0588, 0.9107], ["O", "4f", 0.3434, 0.0608, 0.1999]], "relaxed_in": "r²SCAN", "starting_structure": "a calculated one from the Materials Project"}, "ground_state": {"method": "r²SCAN", "program": "dft", "energy_above_hull_meV_per_atom": 127, "magnetic_order": "none"}, "notes_on_the_results": {"notes": ["By Löwdin's projections, Sb1's valence shell holds 1.90 s and 1.51 p electrons, of which the p orbital along the axis of Vzz holds 0.47 electrons, and the two across it 0.52 each on average; Sb2's valence shell holds 1.75 s and 1.65 p electrons, of which the p orbital along the axis of Vzz holds 0.74 electrons, and the two across it 0.46 each on average; Sb3's valence shell holds 0.97 s and 1.67 p electrons, of which the p orbital along the axis of Vzz holds 0.56 electrons, and the two across it 0.56 each on average. These counts move charge from anions to cations, so they compare only between sites with like neighbours, and to about 0.03 electron. In our tests such counts followed large changes of a gradient, but not always those of about 10%. In a few test crystals an s electron was worth about −19 mm/s of shift, and a p electron +1."]}, "run_times": {"this_property": ["r²SCAN single point with electric field gradients (38 atoms, 72 k-points): 16 s on 16 vCPUs (AMD EPYC).", "r²SCAN single point (38 atoms, 72 k-points): 46 s on 16 vCPUs (AMD EPYC).", "Together these used 17 vCPU-minutes."]}}